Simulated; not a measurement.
{"formula": "FeSO4·H2O", "space_group": "C2/c", "property": "dielectric response", "method": {"name": "r²SCAN+U (U = 2.5 eV on Fe) finite displacements for the vibrations and the Born charges, by forces and Berry phases, and HSE06 perturbation theory for the electronic permittivity, at 0 K, in its magnetic order", "program": "dft", "known_error": "In our tests of this method on magnetic insulators in which HSE06 gave a value, most of them with a U, the electronic permittivity was typically 5% from the measured one (12 crystals, whose mean errors reached 10%), and the static one typically 7% (15, many measured at room temperature, whose mean errors reached 21%), but no tested crystal was molecular or hydrogen-bonded."}, "notes": ["Perturbation theory here doesn't take r²SCAN with spin, so the electronic permittivity is HSE06's, on the same structure.", "Harmonic stretches of bonds to H lie several per cent above the real ones.", "Any group that turns in the real crystal, and would add to the static permittivity, is held here in one orientation.", "The indices and the reflectance, at normal incidence, hold well below the gap and above the vibrations, and the polarisability is by Clausius and Mossotti's relation. A single permittivity is a mean over directions, and the single index and the reflectance follow from the mean electronic permittivity. The principal indices are listed lowest first, and the birefringence is their spread.", "Tensors have x along a and y in the plane of a and b, and a Born tensor is that of the atom at its site's listed position, with a row for each direction of the field. An element's sites are numbered in the structure's order.", "The listed frequencies are harmonic, at Γ and transverse, with each degenerate set given once. Stability away from Γ wasn't calculated.", "The remaining notes are on the crystal's structure and ground state.", "In our tests on oxides, the gap in r²SCAN with a U missed measured ones by 0.5 eV on average, and was about as often too wide as too narrow.", "r²SCAN+U can choose the wrong magnetic order, or give one to a crystal that really has none."], "values": {"static_permittivity": 6.83, "electronic_permittivity": 2.62, "ionic_permittivity": 4.21, "refractive_index": 1.62, "principal_refractive_indices": [1.585, 1.612, 1.662], "birefringence": 0.077, "reflectance_below_the_gap": 0.056, "electronic_polarisability_Å3_per_formula_unit": 7.71, "static_permittivity_tensor": [[8.79, 0, 0.81], [0, 5.42, 0], [0.81, 0, 6.28]], "electronic_permittivity_tensor": [[2.72, 0, -0.09], [0, 2.6, 0], [-0.09, 0, 2.56]], "born_charges_e": [{"site": "Fe", "mean": 2.4, "tensor": [[2.24, -0.32, 0.07], [-0.28, 2.57, -0.28], [-0.32, -0.26, 2.4]]}, {"site": "H", "mean": 0.64, "tensor": [[1.11, -0.27, -0.15], [-0.2, 0.43, 0.07], [-0.08, 0.02, 0.39]]}, {"site": "S", "mean": 3.74, "tensor": [[3.8, 0, -0.5], [0, 3.71, 0], [0.25, 0, 3.7]]}, {"site": "O1", "mean": -1.16, "tensor": [[-1.44, 0, -0.09], [0, -0.87, 0], [-0.18, 0, -1.16]]}, {"site": "O2", "mean": -1.5, "tensor": [[-1.56, 0.48, 0.72], [0.46, -1.38, -0.54], [0.55, -0.48, -1.55]]}, {"site": "O3", "mean": -1.64, "tensor": [[-1.85, 0.54, -0.3], [0.44, -1.76, 0.61], [-0.35, 0.62, -1.32]]}], "infrared_active_frequencies_cm-1": [101, 106, 147, 164, 177, 209, 216, 260, 288, 295, 309, 310, 424, 520, 570, 598, 610, 673, 833, 887, 990, 1053, 1107, 1159, 1575, 3407, 3426], "permittivity_that_each_adds": [0.08, 0.13, 0.66, 0.18, 0.05, 0.54, 0.4, 0.8, 0.08, 0.18, 0.09, 0.01, 0.0, 0.02, 0.28, 0.05, 0.03, 0.01, 0.19, 0.0, 0.03, 0.09, 0.13, 0.13, 0.0, 0.01, 0.03], "other_optical_frequencies_cm-1": [68, 115, 134, 172, 221, 225, 228, 275, 312, 415, 499, 548, 607, 612, 669, 881, 911, 994, 1049, 1086, 1203, 1561, 3396, 3429], "highest_polar_longitudinal_frequency_cm-1": 3490}, "measured": ["Measured: highest zone-centre phonon 3368 cm⁻¹ (powder, 295 K, Raman).", "Measured: highest zone-centre phonon 3391 cm⁻¹ (powder, 295 K, FTIR transmission in KBr).", "Measured: refractive index 1.624 (szomolnokite, at 589 nm, single tabulated value).", "Measured: refractive index 1.623 (szomolnokite, at 589 nm)."], "structure": {"cell": {"a": 6.983, "b": 7.675, "c": 7.635, "beta": 116.04}, "sites": [["Fe", "4c", 0.25, 0.25, 0], ["H", "8f", 0.0859, 0.033, 0.7073], ["S", "4e", 0, 0.4097, 0.25], ["O", "4e", 0, 0.8923, 0.25], ["O", "8f", 0.0158, 0.3014, 0.0986], ["O", "8f", 0.1925, 0.4759, 0.8383]], "relaxed_in": "r²SCAN+U (U = 2.5 eV on Fe)", "starting_structure": "a measured one from the Crystallography Open Database"}, "ground_state": {"method": "r²SCAN+U", "program": "dft", "energy_above_hull_meV_per_atom": 0, "magnetic_order": "antiferromagnetic"}, "notes_on_the_results": {"notes": ["Of the 4.21 that the ions add to the mean permittivity, 0.80 comes from the vibration at 260 cm⁻¹ (kinetic energy 43% O, 41% Fe and 13% S), 0.66 from that at 147 cm⁻¹ (47% O and 45% Fe) and 0.54 from that at 209 cm⁻¹ (51% O, 25% H and 23% Fe). The lowest vibration that adds 0.1 or more is at 106 cm⁻¹ (73% O and 24% Fe), and adds 0.13. The polar vibrations' mean frequency, weighted by what each adds and taken over inverse squares, is 215 cm⁻¹. That leaves out those under 106 cm⁻¹, which together add only 0.08.", "The lowest optical vibration's kinetic energy is 87% O and 12% S, and the highest one's 92% H.", "The structure's symmetry forbids piezoelectricity.", "For comparison, the crystal was relaxed again and calculated wholly in PBEsol, with a U of 3.5 eV on Fe. Its volume there is 0.2% smaller. Its gap on the k-mesh is then 3.45 eV. That gives a mean electronic permittivity of 2.89 and a static one of 6.86, with the lowest vibration at 74 cm⁻¹. That relaxation, and any run in PBEsol with phonons or Berry phases, count in this record's times, but not in its values."]}, "run_times": {"this_property": ["r²SCAN+U finite-difference Γ-point phonons with their ground state (36 atoms, 36 k-points, spin-polarised): 66 min on 16 vCPUs (AMD EPYC).", "r²SCAN+U single point with Berry-phase polarisation, 28 runs (36 atoms, 36 k-points, spin-polarised): 13 to 41 s each on 16 vCPUs (AMD EPYC), summing to 15 min.", "HSE06 single point (36 atoms, 8 k-points, spin-polarised): 5.1 min on 16 vCPUs (AMD EPYC).", "HSE06 DFPT permittivity and Born charges with their ground state (36 atoms, 8 k-points, further k-points of its own for the field's response, spin-polarised): 3.0 min on 32 vCPUs (AMD EPYC).", "PBEsol+U single point, 3 runs (36 atoms, spin-polarised): from 9 s (36 k-points) to 19 s (120 k-points) on 16 vCPUs (AMD EPYC), summing to 37 s.", "PBEsol+U search for the lowest filling of the orbitals (36 atoms, 8 k-points, spin-polarised, light settings): 41 s on 4 vCPUs (AMD EPYC).", "PBEsol+U relaxation (36 atoms, 36 k-points, spin-polarised, 8 steps): 25 s on 16 vCPUs (AMD EPYC).", "PBEsol+U single point with band energies, 2 runs (36 atoms, 120 k-points, spin-polarised): 19 s (bands at 28 k-points) and 38 s (bands at 76 k-points) on 16 vCPUs (AMD EPYC).", "PBEsol+U DFPT Γ-point phonons, permittivity and Born charges with their ground state (36 atoms, 36 k-points, spin-polarised): 64 min on 16 vCPUs (Intel Xeon).", "Together these used 42 vCPU-hours."]}}